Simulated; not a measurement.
{"material": "amorphous HfO₂", "defect": "interstitial Au", "method": "These results are calculated by density functional theory, in the hybrid HSE06 unless a key names another functional. The film is modelled by 6 periodic cells, with no surface, which were chosen from 12 for a low energy and a wide gap. First the learned potential PET-MAD-S 1.6 quenched them from the melt at about 70 K/ps, with springs to keep hot anions from pairing. r²SCAN then aged each by keeping whichever of over 100 local disturbances lowered it, and r²SCAN+rVV10 relaxed it to zero stress. Plain r²SCAN then relaxed its atoms once more. Each site is a random hollow of a cell. The film only relaxes about the defect, and isn't melted or annealed with it, so an impurity that was there during growth may be bonded otherwise. The search can move the defect by a bond or more, and to another place at each charge. Our plane-wave PAW DFT code relaxed each charge at fixed volume and spin, first in r²SCAN (500 eV) from distorted starts and from the neighbouring charges' structures, and then in HSE06 (450 eV) from the best of those, at Γ. Spin–orbit coupling and zero-point motion are left out. Charged cells have Kumagai and Oba's correction, and vertical levels that of Gake et al., both in our own code, with the film's dielectric constants from perturbation theory in r²SCAN, at Γ in one to three of its cells.", "known_error": "In our tests, mostly on vacancies, H and main-group guests in oxides and nitrides, a site's thermodynamic level in HSE06 moved by 0.05 eV in VASP at the same structures (root mean square), by 0.2 in a cell four times as large, and by 0.2 with 60% more starts, which moved a mean of six sites by 0.1. Most hardly moved, and a few by 1 eV or more. Those starts moved HSE06's vertical levels by 0.4 eV, and formation energies in both HSE06 and r²SCAN by 0.2, apart from two sites in Si₃N₄. Where we compared them, HSE06's gaps of such cells lay from about 1.5 eV under measured ones (SiO₂ and AlN) to about 1 over (Nb₂O₅), so whether a level near an edge is in a real film's gap isn't settled.", "check_against_measurements": "In HSE06, eleven vertical levels in amorphous oxides were 0.9 eV from measured absorption, photoemission and detrapping energies (root mean square), which misses our bar of 0.6, though an absorption also has the attraction that these leave out. The error in a change was 1.2 eV, against 2.1 for predicting none. HSE06's thermodynamic levels in two silicate glasses failed against redox potentials in melts: under 80% of pairs were in order, and changes were worse than predicting none. A melt compensates each charge and these cells don't, and the errors follow the defect's charge, by about 1 eV for each unit.", "definitions": "A level is the Fermi level at which two relaxed charges are equal in energy, whatever barrier lies between them. A vertical level keeps the atoms of its first charge, and has no attraction between electron and hole. Each method's edges are its own highest filled and lowest empty levels of the same cell with nothing added. They can be tail states, and they and the film's own traps can lie on the miscoordinated atoms that a fast quench leaves. U is the level at which a charge gains an electron less that at which it loses one. It is given only at sites where every carrier is on or beside the defect, and the spin on the Au changes in both steps with no bond between anions made or broken, so its mean needn't be the difference of the mean levels. A carrier counts as spread if under about half of it lies in a sphere of 15 atoms' volume. So small a cell can't hold a shallow, hydrogen-like state. A state with no unpaired electron is spin-restricted. Each method has its own state of each charge, which is the lowest that it found, except that one with a spread carrier has to be 0.7 eV lower to count, and one with a carrier trapped elsewhere 0.5 eV. Charges that weren't tried can be lower, as the film itself can trap further carriers. A bond is any contact within 0.45 Å of the covalent radii's sum that no third atom bridges at over 80°. Formation energies have the Fermi level at the method's own valence edge, and exchange atoms with fcc Au. They leave out what the glass itself gained, where undoing the defect shows a gain. If the Au held all the change, its formal valence would be the charge. An atom's spin or share is that in its Voronoi cell.", "charges_tried": ["+3", "+2", "+1", "0", "−1"], "site": "3 of 6", "place_angstrom": [2.16, 6.93, 8.03], "the_host_cells_atoms_by_number_of_bonds_in_r2scan": {"Hf": {"5": 1, "6": 13, "7": 21, "8": 1}, "O": {"2": 1, "3": 49, "4": 21, "5": 1}}, "structure_before_relaxing_made_from_the_r2scan_host": {"lattice_angstrom": [[10.938, -0.028, -0.03], [-0.025, 11.198, -0.152], [-0.032, -0.155, 10.97]], "positions_angstrom": {"Hf1": [6.68, 6.66, 3.52], "Hf2": [5.98, 1.16, 1.39], "Hf3": [10.53, 9.28, 6.73], "Hf4": [8.79, 0.35, 9.76], "Hf5": [5.12, 8.15, 1.07], "Hf6": [5.06, 5.29, 9.14], "Hf7": [2.03, 9.23, 1.51], "Hf8": [10.78, 1.2, 7.3], "Hf9": [0.88, 11.02, 4.26], "Hf10": [2.1, 4.07, 8.31], "Hf11": [7.64, 8.37, 9.2], "Hf12": [6.44, 10.15, 6.79], "Hf13": [2.28, 2.23, 1.56], "Hf14": [10.41, 8.07, 0.11], "Hf15": [1.04, 5.84, 5.53], "Hf16": [5.57, 2.1, 8.78], "Hf17": [10.15, 6.3, 8.27], "Hf18": [4.31, 5.18, 5.21], "Hf19": [4.87, 4.41, 1.29], "Hf20": [6.79, 6.37, 6.71], "Hf21": [10.22, 4.42, 2.96], "Hf22": [9.7, 7.99, 3.35], "Hf23": [2.2, 5.89, 10.92], "Hf24": [1.15, -0.02, 10.28], "Hf25": [4.48, 10.11, 9.85], "Hf26": [7.17, 3.62, 3.73], "Hf27": [3.73, 8.35, 4.34], "Hf28": [1.99, 2.65, 5.27], "Hf29": [8.8, 1.16, 4.87], "Hf30": [8.14, 5.59, 0.51], "Hf31": [3.17, 10.43, 6.83], "Hf32": [6.45, 10.24, 3.34], "Hf33": [9.12, 10.87, 1.59], "Hf34": [5.0, 1.33, 5.14], "Hf35": [8.44, 3.49, 8.12], "Hf36": [10.64, 3.07, 10.77], "O37": [4.13, 3.11, 4.81], "O38": [10.12, 0.3, 3.44], "O39": [2.72, 10.81, 8.86], "O40": [5.93, 8.7, 10.24], "O41": [3.45, 8.84, 10.97], "O42": [2.77, 8.72, 6.07], "O43": [6.44, 3.84, 8.11], "O44": [6.55, 6.6, 8.76], "O45": [6.88, 2.2, 5.1], "O46": [9.47, 10.98, 6.2], "O47": [2.85, 4.48, 1.15], "O48": [9.28, 4.02, 1.08], "O49": [10.67, 6.25, 3.95], "O50": [9.57, 6.83, 1.56], "O51": [7.49, 10.39, 8.51], "O52": [5.23, 0.78, 10.31], "O53": [7.72, 0.53, 11.42], "O54": [2.3, 9.81, 3.5], "O55": [0.19, 7.32, 6.65], "O56": [2.79, 6.46, 4.64], "O57": [10.61, 10.83, 8.56], "O58": [3.47, 7.97, 2.3], "O59": [5.57, 10.28, 1.34], "O60": [8.95, 9.64, -0.3], "O61": [5.37, 0.91, 7.2], "O62": [8.14, 7.46, 4.57], "O63": [7.1, 8.33, 7.02], "O64": [10.7, 9.17, 4.68], "O65": [1.09, 4.36, 10.06], "O66": [9.1, 3.02, 3.86], "O67": [0.47, 6.8, 9.77], "O68": [8.19, 9.33, 2.62], "O69": [4.89, 10.07, 5.2], "O70": [5.29, 7.09, 5.11], "O71": [1.27, 7.32, 1.15], "O72": [0.41, 4.92, 7.39], "O73": [1.51, 1.97, 10.61], "O74": [8.54, 5.43, 7.22], "O75": [4.37, 6.29, 0.14], "O76": [7.69, 0.67, 2.88], "O77": [10.01, 2.09, 9.04], "O78": [4.01, 3.38, 8.98], "O79": [9.32, 4.5, 9.63], "O80": [0.77, 4.07, 4.46], "O81": [5.13, 5.16, 3.13], "O82": [9.46, 8.28, 8.15], "O83": [4.26, 2.41, 1.27], "O84": [7.54, 1.86, 9.11], "O85": [6.68, 6.8, 1.4], "O86": [0.9, 9.48, -0.3], "O87": [7.26, 10.9, 5.1], "O88": [6.61, 5.03, 5.09], "O89": [9.15, 2.34, 6.62], "O90": [2.61, 4.49, 6.27], "O91": [5.66, 8.41, 3.12], "O92": [1.95, 1.58, 3.46], "O93": [3.05, 0.81, 5.67], "O94": [2.23, 11.33, 0.97], "O95": [5.2, 0.71, 3.31], "O96": [0.23, 1.56, 5.35], "O97": [3.02, 5.78, 8.99], "O98": [1.09, 10.68, 6.47], "O99": [4.92, 5.58, 7.08], "O100": [10.31, 0.84, 0.31], "O101": [0.56, 3.38, 1.78], "O102": [10.72, 9.29, 1.93], "O103": [6.3, 4.62, -0.23], "O104": [8.11, 5.24, 2.87], "O105": [4.79, 9.66, 7.92], "O106": [6.48, 3.09, 1.97], "O107": [8.74, 6.89, 10.13], "O108": [1.59, 2.31, 7.4], "Au109": [2.16, 6.93, 8.03]}}, "gap_in_hse06_ev": 5.76, "gap_in_r2scan_ev": 4.62, "levels": [{"charges": "+3/+2", "above_valence_edge_in_hse06_ev": 0.9, "below_conduction_edge_in_hse06_ev": 4.86, "above_valence_edge_in_r2scan_ev": 0.22}, {"charges": "+2/+1", "above_valence_edge_in_hse06_ev": 0.98, "below_conduction_edge_in_hse06_ev": 4.78, "above_valence_edge_in_r2scan_ev": 0.32}, {"charges": "+1/0", "above_valence_edge_in_hse06_ev": 4.29, "below_conduction_edge_in_hse06_ev": 1.46, "above_valence_edge_in_r2scan_ev": 3.39}, {"charges": "0/−1", "above_valence_edge_in_hse06_ev": 3.24, "below_conduction_edge_in_hse06_ev": 2.52, "above_valence_edge_in_r2scan_ev": 2.42}, {"charges": "+1/−1", "above_valence_edge_in_hse06_ev": 3.77, "below_conduction_edge_in_hse06_ev": 1.99, "above_valence_edge_in_r2scan_ev": 2.9}], "vertical_levels": [{"from_charge": "+3", "to_charge": "+2", "above_valence_edge_in_hse06_ev": 2.57, "below_conduction_edge_in_hse06_ev": 3.19}, {"from_charge": "+2", "to_charge": "+3", "above_valence_edge_in_hse06_ev": -0.4, "below_conduction_edge_in_hse06_ev": 6.16, "notes_on_hse06": ["Here it lies within the valence band."]}, {"from_charge": "+2", "to_charge": "+1", "above_valence_edge_in_hse06_ev": 2.4, "below_conduction_edge_in_hse06_ev": 3.36}, {"from_charge": "+1", "to_charge": "+2", "above_valence_edge_in_hse06_ev": -0.01, "below_conduction_edge_in_hse06_ev": 5.77, "notes_on_hse06": ["Here it lies within the valence band."]}, {"from_charge": "0", "to_charge": "+1", "above_valence_edge_in_hse06_ev": 2.31, "below_conduction_edge_in_hse06_ev": 3.45}, {"from_charge": "0", "to_charge": "−1", "above_valence_edge_in_hse06_ev": 4.41, "below_conduction_edge_in_hse06_ev": 1.34}, {"from_charge": "−1", "to_charge": "0", "above_valence_edge_in_hse06_ev": 2.15, "below_conduction_edge_in_hse06_ev": 3.61}], "u_by_charge_in_hse06_ev": {"+2": 0.08, "+1": 3.31, "0": -1.05}, "states_in_hse06": [{"charge": "+3", "unpaired_electrons": 0, "carriers": "on or beside the defect", "lowest_of_the_charges_tried_at_fermi_levels": "below 0.90 eV", "formation_energy_in_r2scan_ev": -1.5, "correction_included_in_hse06_ev": 1.7, "bonds_of_the_added_Au": "O at 1.94, O at 1.98, O at 2.04, O at 2.20 Å", "other_minima": [{"uncorrected_energy_over_this_in_hse06_ev": 0.25, "unpaired_electrons": 2, "carriers": "some trapped elsewhere in the film"}], "unpaired_electrons_tried_in_either_method": [0, 2], "starts": {"HSE06": 2, "r²SCAN": 19}, "largest_force_ev_per_angstrom": 0.039, "relaxed_positions_of_atoms_that_moved_over_0.15_angstrom": {"Hf17": [10.13, 6.14, 8.47], "Hf31": [3.23, 10.59, 6.9], "O42": [3.04, 8.69, 6.17], "O43": [6.34, 3.91, 8.02], "O44": [6.69, 6.53, 8.73], "O49": [10.58, 6.23, 4.1], "O55": [0.94, 7.52, 7.07], "O64": [10.73, 9.04, 4.82], "O82": [9.47, 8.03, 7.97], "O97": [2.92, 5.89, 8.9], "O99": [4.74, 6.03, 7.15], "Au109": [2.92, 7.22, 7.44]}}, {"charge": "+2", "unpaired_electrons": 1, "carriers": "on or beside the defect", "lowest_of_the_charges_tried_at_fermi_levels": "above 0.90 eV and below 0.98 eV", "formation_energy_in_r2scan_ev": -1.29, "correction_included_in_hse06_ev": 0.99, "bonds_of_the_added_Au": "O at 1.99, O at 2.02, O at 2.27 Å", "atoms_with_most_spin": [{"atom": "Au109", "spin": 0.53}, {"atom": "O55", "spin": 0.26, "from_the_added_atom_angstrom": 2.3, "bonds": "Hf at 2.15, Hf at 2.18, Au at 2.27, Hf at 2.38 Å"}], "unpaired_electrons_tried_in_either_method": [1], "starts": {"HSE06": 1, "r²SCAN": 16}, "largest_force_ev_per_angstrom": 0.029, "relaxed_positions_of_atoms_that_moved_over_0.15_angstrom": {"Hf31": [3.19, 10.61, 6.9], "O42": [2.88, 8.77, 6.17], "O55": [0.58, 7.4, 6.86], "O82": [9.42, 8.12, 8.01], "Au109": [2.74, 7.39, 7.59]}}, {"charge": "+1", "unpaired_electrons": 0, "carriers": "on or beside the defect", "lowest_of_the_charges_tried_at_fermi_levels": "above 0.98 eV and below 3.77 eV", "formation_energy_in_r2scan_ev": -0.96, "correction_included_in_hse06_ev": 0.41, "bonds_of_the_added_Au": "O at 2.01, O at 2.02, Hf at 3.22 Å", "unpaired_electrons_tried_in_either_method": [0, 2], "starts": {"HSE06": 1, "r²SCAN": 13}, "largest_force_ev_per_angstrom": 0.016, "relaxed_positions_of_atoms_that_moved_over_0.15_angstrom": {"Au109": [2.88, 7.39, 7.65]}}, {"charge": "0", "unpaired_electrons": 1, "carriers": "on or beside the defect", "formation_energy_in_r2scan_ev": 2.42, "bonds_of_the_added_Au": "Hf at 2.95 Å", "atoms_with_most_spin": [{"atom": "Au109", "spin": 0.44}, {"atom": "O42", "spin": 0.14, "from_the_added_atom_angstrom": 2.5, "bonds": "Hf at 1.95, Hf at 2.00 Å"}], "unpaired_electrons_tried_in_either_method": [1], "starts": {"HSE06": 1, "r²SCAN": 20}, "largest_force_ev_per_angstrom": 0.044, "relaxed_positions_of_atoms_that_moved_over_0.15_angstrom": {"O39": [2.79, 10.98, 8.89], "O55": [-0.09, 7.22, 6.47], "Au109": [1.94, 8.08, 8.25]}}, {"charge": "−1", "unpaired_electrons": 0, "carriers": "on or beside the defect", "lowest_of_the_charges_tried_at_fermi_levels": "above 3.77 eV", "formation_energy_in_r2scan_ev": 4.84, "correction_included_in_hse06_ev": -0.24, "bonds_of_the_added_Au": "Hf at 2.78, Hf at 2.81 Å", "unpaired_electrons_tried_in_either_method": [0], "starts": {"HSE06": 1, "r²SCAN": 13}, "largest_force_ev_per_angstrom": 0.021, "relaxed_positions_of_atoms_that_moved_over_0.15_angstrom": {"Hf3": [10.64, 9.21, 6.79], "Hf31": [3.02, 10.32, 6.92], "O39": [2.84, 11.09, 8.93], "O42": [2.67, 8.85, 5.73], "O55": [-0.17, 7.2, 6.44], "O69": [5.01, 10.04, 5.09], "Au109": [1.85, 8.24, 8.34]}}]}